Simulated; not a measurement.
{"formula": "Al5Si", "space_group": "Cmmm", "property": "orbital make-up of the electronic states", "method": {"name": "r²SCAN, with Löwdin's projections of the states", "program": "our DFT code", "known_error": "In our tests on 61 crystals, our DFT code and VASP agreed within 0.05 eV on a centre and 1 point on a share nine times in ten, but another choice of orbitals often changes a share by 10 to 60% of itself, and typically moves a centre by 0.1 eV, or by 0.3 for an early metal's d and 0.7 for a metal's p."}, "notes": ["Our DFT code projects the states on free atoms' orbitals, made orthogonal by Löwdin's method, and our own script averages over energy, so counts and shares are approximate.", "A shell's centre is the mean energy of the middle 80% of its filled states, over all its element's atoms, and its marks are the means around their 10% and 90% points. Its count includes its share of the bonds, so a formally empty shell has one too.", "Energies are from the Fermi level, and states are counted down to −17 eV. A shell may have gaps between its marks, so its centre is a mean and needn't be a level. Weight in a distant band can pull a mark far out, and the centre too.", "Densities of states are of both spins, and are converged to about 5%, except beside narrow peaks and in dips. Those at the Fermi level are averaged over about 0.1 eV, so beside a steep edge they take in its tail.", "The rest of the states lies in shells that aren't named, such as most elements' outer s, or in no orbital, as between the atoms."], "structure": {"cell": {"a": 3.966, "b": 11.783, "c": 3.981}, "sites": [["Al", "2a", 0, 0, 0], ["Al", "4i", 0, 0.3343, 0], ["Al", "4j", 0, 0.1661, 0.5], ["Si", "2c", 0.5, 0, 0.5]], "relaxed_in": "r²SCAN", "starting_structure": "a calculated one from the Alexandria database"}, "values": {"filled_shells": {"Al 3p": {"electrons_per_atom": 2.0, "centre_eV": -4.84, "lower_mark_eV": -10.0, "upper_mark_eV": -0.9}, "Si 3p": {"electrons_per_atom": 2.7, "centre_eV": -4.44, "lower_mark_eV": -8.5, "upper_mark_eV": -1.0}}, "states_at_the_fermi_level_per_eV_per_atom": 0.36, "mean_states_per_eV_per_atom_in_ranges_from_the_fermi_level": {"−1.5 to 0 eV": 0.36, "−0.3 to 0 eV": 0.39, "0 to 0.3 eV": 0.37, "0 to 1.5 eV": 0.38}, "shares_at_the_fermi_level_percent": {"Al 3p": 52, "Si 3p": 11, "the rest": 37}, "states_at_the_fermi_level_per_eV_per_atom_of_its_element": {"Al 3p": 0.23, "Si 3p": 0.25}}, "ground_state": {"method": "r²SCAN", "program": "our DFT code", "energy_above_hull_meV_per_atom": 96, "magnetic_order": "none"}, "notes_on_the_results": {"notes": ["Within 1.5 eV of the Fermi level the density of states, per eV and atom and averaged over about 0.1 eV, is highest (0.42) at +1.45 eV. Within 1.5 eV of the Fermi level it is lowest (0.33) at −0.80 eV."]}, "run_times": {"this_property": ["Our DFT code, r²SCAN single point with density of states (6 atoms, 900 k-points, 5,508-point k-mesh for the density of states): 10 s on 16 vCPUs (AMD EPYC)."]}}